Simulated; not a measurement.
{"formula": "SrCuMnSe3", "space_group": "Cmcm", "property": "electric field gradients and quadrupole couplings", "method": {"name": "r²SCAN", "program": "dft", "known_error": "In our tests on 74 crystals, none a known magnet or with a U, 83 quadrupole couplings lay typically 10% from the measured ones, but small ones can be far off, and in four salts with nearly degenerate d orbitals Fe's Mössbauer splittings were mostly 1.6 to 3 times too large."}, "notes": ["The gradients are for atoms at rest. Vzz is the tensor's principal value of largest size. A coupling is the size of eQVzz/h, for the isotope's tabulated quadrupole moment Q (Stone, IAEA, INDC(NDS)-0833, 2021). A site's number counts its element's sites in the structure's order.", "The gradients are those of the magnetic state, whose order, uneven filling of the orbitals or slight distortion can give a site a gradient or an asymmetry that the structure's symmetry forbids. Where it makes a site's atoms differ, the largest is given. An NQR line leaves out the hyperfine field of that order, which would split it.", "The remaining notes are on the crystal's structure and ground state.", "Without a U, r²SCAN can turn an insulating sulfide or selenide with moments into a metal, as r²SCAN did GaV₄S₈ in our tests, though most such metals had no gap in HSE06 either.", "r²SCAN can give a metal moments that are too large, or that the real one lacks, and can choose the wrong order."], "caution": "Some of these results are doubtful; see the notes after them.", "structure": {"cell": {"a": 3.98, "b": 13.254, "c": 9.942}, "sites": [["Sr", "4c", 0, 0.2475, 0.25], ["Cu", "4c", 0, 0.5345, 0.25], ["Mn", "4a", 0, 0, 0], ["Se", "4c", 0, 0.9319, 0.25], ["Se", "8f", 0, 0.3655, 0.5479]], "relaxed_in": "r²SCAN", "starting_structure": "a calculated one from the Alexandria database"}, "values": {"sites": {"Sr": {"Vzz_1e21_V_per_m2": 0.41, "asymmetry": 0.31, "isotope": "87Sr", "quadrupole_coupling_size_MHz": 3.0, "highest_NQR_line_MHz": 0.496}, "Cu": {"Vzz_1e21_V_per_m2": -0.71, "asymmetry": 0.15, "Vzz_axis": "along c", "isotope": "63Cu", "quadrupole_coupling_size_MHz": 3.76, "highest_NQR_line_MHz": 1.89}, "Mn": {"Vzz_1e21_V_per_m2": 1.45, "asymmetry": 0.32, "isotope": "55Mn", "quadrupole_coupling_size_MHz": 11.6, "highest_NQR_line_MHz": 3.4}, "Se1": {"Vzz_1e21_V_per_m2": 11.3, "asymmetry": 0.33}, "Se2": {"Vzz_1e21_V_per_m2": -7.87, "asymmetry": 0.05}}}, "ground_state": {"method": "r²SCAN", "program": "dft", "energy_above_hull_meV_per_atom": 63, "magnetic_order": "ferromagnetic"}, "notes_on_the_results": {"notes": ["By Löwdin's projections, Cu's d orbitals hold 9.74 electrons, and dxy + dx²−y² − (dxz + dyz)/2 − dz² is 0.00, with z along the axis of Vzz. These counts move charge from anions to cations, so they compare only between sites with like neighbours, and to about 0.03 electron. A positive imbalance makes Vzz more positive, but uneven p orbitals, which aren't counted, often outweigh it.", "At Sr, Mn, Se1 and Se2, a coarser mesh of k-points may change the gradient by up to a quarter, or by 0.04 × 10²¹ V/m² where it is small."]}, "run_times": {"this_property": ["r²SCAN single point with electric field gradients, 2 runs (12 atoms, spin-polarised): 63 s (432 k-points) and 67 s (800 k-points) on 16 vCPUs (AMD EPYC).", "r²SCAN single point (12 atoms, 640 k-points, spin-polarised): 1.7 min on 16 vCPUs (AMD EPYC).", "Together these used 62 vCPU-minutes."]}}